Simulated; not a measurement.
{"step": "Al(N(CH3)2)Cl* → AlCl* + N(CH3)2*", "face": "γ-TiAl(110)", "about": "Part of a network of reactions for the thermal atomic layer deposition of TiAl on itself. The slab was cut from the crystal at rev-vdW-DF2's lattice (a = 2.808, c = 4.064 Å), and is 8.4 Å thick, with its lowest 57% of atoms held and Al outermost. Its indices are those of the usual four-atom cell, whose a is √2 times that one. In rev-vdW-DF2 it had the lowest surface energy, by only 1 to 3%, of 8 endings of 5 low-index faces that aren't polar, each in its smallest cell, at chemical potentials midway between those of the film's equilibria with its two neighbouring solids. In rev-vdW-DF2's tests of this slab with Cl, CO and an adatom, a finer k-mesh than the energies' moved an energy of adsorption by up to 0.02 eV (1.3%), a wider cell (where the site was the same) by 0.02 eV (1.4%), and more held layers by 0.09 eV (6.0%), where the percentages are of those energies' mean size. The film is taken to be this form of the crystal, though it may grow in another, or be amorphous. The clean slab has no moment in rev-vdW-DF2, but r²SCAN+rVV10 has a magnetic state that is 5 meV an atom lower, which isn't used.", "method": "Plane-wave PAW DFT in our DFT code. rev-vdW-DF2 made the structures and vibrations, from starts that learned potentials proposed, and r²SCAN+rVV10, optB88-vdW and RPBE are single points on those structures. optB88-vdW is close kin to rev-vdW-DF2, so their agreement shows little, and RPBE has no dispersion, so it binds large fragments too weakly. A star marks what is adsorbed. Each fragment is alone in its cell on a clean face, where a film that grows is crowded and rough. Energies are electronic, with no zero-point energy unless they say so. The slab is Al48Ti36, with its lowest 48 atoms held, in a cell of 1.37 nm² by 25 Å, with a dipole correction. Its k-mesh is 2×2 shifted for structures and 3×3 for energies, which are extrapolated from a Gaussian smearing of 0.2 eV. Each energy had a search for lower electronic states. rev-vdW-DF2's also tested for a magnet, and the other methods have spin only where it found one. Wavenumbers are with the slab held still, so by the reduced mass the stretch of a bond to one of its atoms is too low, by up to about half where that atom is much the lighter. Reactants and products are each at their lowest found, and apart, from runs that aren't among those timed here. Atoms count as bonded within 1.22 times the sum of their covalent radii plus 0.1 Å, and hollows of different stacking aren't told apart.", "search": "The learned potential PET-MAD began 18 scans and 40 guesses with the bonds half made, and refined the lowest, which it also tried at 24 other places. Another learned potential climbed from 32 copies of the lowest tops. DFT tried 2 of the lowest paths, and a lower one may exist. Moves between sites and conformers are taken to be faster than the step. One calculator jumped between all these structures, which is the likely cause of any warning on its trajectory's energy.", "known_errors": ["Against 15 barriers of small molecules on Ru, Rh, Ir and NiAl, derived from measurements (three are those of functionals that match molecular beams, one of them RPBE), the mean absolute error was 0.41 eV (46% of the mean size) in rev-vdW-DF2, 0.50 (55%) in r²SCAN+rVV10, 0.35 (39%) in optB88-vdW and 0.16 (18%) in RPBE. On average rev-vdW-DF2 put the 7 from the gas 0.56 eV (77%) too low, the 5 splittings on the surface 0.29 eV (31%) too low and the 3 recombinations 0.28 eV (22%) too high. In rev-vdW-DF2, 29 differences between them of over 0.2 eV (0.87 on average) were 58% off, and 86% had the right sign. So rev-vdW-DF2 missed our pass mark (0.2 eV and 25%, with differences under 50% off and 85% right in sign). RPBE met it. Trends between faces are barely tested. No measured case had a halogen, a precursor or a large ligand, or was on Mo or a silicide.", "In all 26 whole reactions that were checked against tabulated enthalpies (of metal halides, carbonyls and RuO₄), all four methods put the way from the gaseous precursor to the film too far uphill, by a mean 1.6 to 1.9 eV a molecule (47% to 57% of the mean size). Their spread doesn't show this error, and how it's shared among the steps is unknown.", "A random 162 steps were searched again on PET-MAD alone, about three times as hard and from another seed. In rev-vdW-DF2 its top was over 0.1 eV lower (about 14% of a typical barrier) in 24, and that much higher in 11. Only 10 of the lower ones were converged saddles that lead to the products, and those were at most 0.5 eV lower.", "As a test of the program alone, VASP made r²SCAN+rVV10 single points on the same structures for 1099 steps of smaller fragments without spin. Its barriers differed from our DFT code's by a mean 0.004 eV (0.6% of their mean size), and by at most 0.03."], "outcome": "The top is a saddle that was converged on DFT's forces, with a negative curvature along its mode. DFT relaxations from its two sides gave the structures before and after it. Those could stop at 0.05 eV/Å, so either may be a shelf and no true minimum.", "top_above_the_reactants_eV": {"rev-vdW-DF2": 0.91, "r²SCAN+rVV10": 1.0, "optB88-vdW": 0.9, "RPBE": 0.85, "range": "0.15 eV, 16% of their mean size (0.10 eV without RPBE)"}, "reaction_energy_eV": {"rev-vdW-DF2": 0.41, "r²SCAN+rVV10": 0.47, "optB88-vdW": 0.43, "RPBE": 0.41, "range": "0.06 eV, 14% of their mean size (0.06 eV without RPBE)", "signs": "agree"}, "rates": {"about": "By transition-state theory, at kT/h over the highest in free energy of the top and the two sides, with no tunnelling, diffusion or count of equivalent paths. Where two fragments meet, a constant is per site, and is to be multiplied by both coverages. The adsorbate's atoms vibrate harmonically on a rigid slab, with imaginary modes and those under 50 cm⁻¹ raised to that, which understates the entropy of what is loosely bound.", "°C": [200, 300, 400], "forward": {"rev-vdW-DF2_zero_point_change_to_the_top_eV": -0.04, "rev-vdW-DF2_prefactor_over_the_top_at_300_°C_per_s": "1.6e+13", "log10_rate_constant_per_s": {"rev-vdW-DF2": [4.0, 5.6, 6.8], "r²SCAN+rVV10": [2.9, 4.8, 6.1], "optB88-vdW": [4.0, 5.6, 6.8], "RPBE": [4.6, 6.2, 7.2], "range": [1.7, 1.4, 1.1], "range_without_RPBE": [1.1, 0.8, 0.7]}}, "backward": {"rev-vdW-DF2_zero_point_change_to_the_top_eV": -0.03, "rev-vdW-DF2_prefactor_over_the_top_at_300_°C_per_s": "8.2e+12", "log10_rate_constant_per_s": {"rev-vdW-DF2": [7.9, 8.8, 9.5], "r²SCAN+rVV10": [7.5, 8.5, 9.2], "optB88-vdW": [8.2, 9.0, 9.6], "RPBE": [8.6, 9.4, 9.9], "range": [1.1, 0.9, 0.7], "range_without_RPBE": [0.7, 0.5, 0.4]}}}, "in_rev-vdW-DF2": {"apart": {"Al(N(CH3)2)Cl*": "Al to 4 Al and 1 Ti; N to 1 Al", "AlCl*": "Al to 4 Al and 1 Ti", "N(CH3)2*": "N to 2 Al"}, "along_the_path": {"before": {"eV_against_the_top_on_the_structures_mesh": -0.9, "parting_Al1–N6_Å": 1.97, "bonded": "Al to 4 Al and 1 Ti; N to 1 Al"}, "top": {"eV_against_the_top_on_the_structures_mesh": 0.0, "parting_Al1–N6_Å": 3.37, "bonded": "Al to 4 Al and 1 Ti; N to 1 Al"}, "after": {"eV_against_the_top_on_the_structures_mesh": -0.54, "parting_Al1–N6_Å": 4.02, "bonded": "Al to 4 Al and 2 Ti; N to 2 Al"}}, "at_the_top": {"bonds_to_the_slab_Å": {"Al1–Ti(s)": [2.55], "Al1–Al(s)": [2.69, 2.71, 2.99, 3.02], "N6–Al(s)": [1.86]}, "own_bonds_Å": {"C2–N6": 1.45, "N6–C7": 1.46, "Al1–Cl11": 2.13}, "bader_charge_e": -1.11, "bader_charges_e": {"Al1": 0.45, "C2": 0.34, "N6": -1.36, "C7": 0.32, "Cl11": -0.81}, "work_function_eV": {"clean": 4.29, "with_it": 4.44}, "d_band_centre_of_the_bonded_atoms_when_clean_eV": 1.13, "largest_move_of_a_slab_atom_Å": 0.25, "wavenumbers_cm-1": "70i 43 54 74 105 115 144 172 206 214 232 261 285 491 517 936 1036 1062 1106 1136 1223 1383 1403 1411 1423 1434 1454 2854 2863 2897 2908 2976 2976", "structure_Å": "Al1 0.00 0.00 1.19; C2 3.32 -2.24 2.85; H3 4.13 -1.74 2.30; H4 3.71 -3.19 3.26; H5 3.05 -1.59 3.71; N6 2.17 -2.45 1.99; C7 1.09 -3.09 2.72; H8 1.38 -4.09 3.10; H9 0.20 -3.22 2.08; H10 0.79 -2.49 3.60; Cl11 -0.06 0.29 3.30; Ti(s) 0.08 -0.48 -1.31; Al(s) 2.13 -1.86 0.22; Al(s) -2.08 -1.84 -0.01; Al(s) 2.22 0.97 -0.02; Al(s) -2.22 0.94 -0.02"}}, "run_times": ["a search for a fragment's poses with the learned potential PET-MAD (95 atoms): 745 s on 16 vCPUs (AMD EPYC).", "a search for a step's saddles with the learned potential PET-MAD (95 atoms): 943 s on 16 vCPUs (AMD EPYC).", "rev-vdW-DF2 search for a saddle and its ends in our DFT code, with the learned potential PET-MAD choosing the steps (95 atoms): 661 s on 16 vCPUs (AMD EPYC).", "rev-vdW-DF2 relaxation of a slab in our DFT code (84 atoms): 24 s on 16 vCPUs (AMD EPYC).", "rev-vdW-DF2 single point on a slab in our DFT code, with a search for lower electronic states, 3 runs (84 to 95 atoms): 22 to 323 s each on 16 vCPUs (AMD EPYC).", "r²SCAN+rVV10 single point on a slab in our DFT code, with a search for lower electronic states, 2 runs (84 to 95 atoms): 85 to 139 s each on 16 vCPUs (AMD EPYC).", "optB88-vdW single point on a slab in our DFT code, with a search for lower electronic states, 2 runs (84 to 95 atoms): 35 to 78 s each on 16 vCPUs (AMD EPYC, Intel Xeon).", "RPBE single point on a slab in our DFT code, with a search for lower electronic states, 2 runs (84 to 95 atoms): 26 to 36 s each on 16 vCPUs (AMD EPYC).", "searches for saddles and their ends with a learned potential, and not DFT (95 atoms): 23 s on one shared H100.", "rev-vdW-DF2 force constants of an adsorbate by finite differences in our DFT code, 2 runs (95 atoms): 1,261 to 2,158 s each on 16 vCPUs (Intel Xeon)."]}